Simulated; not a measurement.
{"formula": "Sc2SnTe4", "space_group": "C2/m", "property": "spin–orbit splittings at the band edges", "method": {"name": "r²SCAN with spin–orbit coupling", "program": "dft", "known_error": "In our tests on 11 semiconductors with no atom heavier than tellurium, r²SCAN's split-off energies were typically 5% under the measured ones (in Carrier and Wei, arXiv:cond-mat/0403409), while its gaps are usually too narrow, and its spin splittings have had only one test against measurement (Sakano et al., arXiv:1205.3005)."}, "notes": ["The bands, and so the gap, were made self-consistent with spin–orbit coupling, with no atom moved."], "caution": "The crystal's structure or ground state is in some doubt; see the notes after the results.", "structure": {"cell": {"a": 16.125, "b": 4.199, "c": 7.226, "beta": 114.55}, "sites": [["Sc", "4i", 0.259, 0, 0.278], ["Sn", "2a", 0, 0, 0], ["Te", "4i", 0.129, 0, 0.4681], ["Te", "4i", 0.3565, 0, 0.0145]], "relaxed_in": "r²SCAN+rVV10", "starting_structure": "a calculated one from the Alexandria database"}, "values": {"r²SCAN_gap_without_the_coupling_eV": 0.1, "r²SCAN_gap_with_the_coupling_eV": 0.0}, "ground_state": {"method": "r²SCAN+rVV10", "program": "dft", "energy_above_hull_meV_per_atom": 44, "magnetic_order": "none"}, "notes_on_the_results": {"notes": ["With the coupling any gap is under 0.05 eV in this functional, so there are no band edges to tell of.", "HSE06 with the coupling keeps a gap, of 0.27 eV.", "The remaining notes are on the crystal's structure and ground state.", "In r²SCAN+rVV10, a gap as narrow as this crystal's is often half the real one, or less."]}, "run_times": {"this_property": ["r²SCAN single point, 2 runs (7 atoms): 7 s (48 k-points) and 17 s (200 k-points) on 4 vCPUs (AMD EPYC).", "r²SCAN single point with band energies (7 atoms, 120 k-points, bands at 146 k-points): 7 s on 16 vCPUs (AMD EPYC).", "r²SCAN single point with band energies, 3 runs (7 atoms, 120 k-points): from 10 s (bands at 28 k-points) to 14 s (bands at 10 k-points) on 4 vCPUs, summing to 34 s.", "r²SCAN+SOC single point with band energies (7 atoms, 64 k-points, with a search for the band edges over many further k-points): 13 s on 16 vCPUs (AMD EPYC).", "Together these used 9.2 vCPU-minutes."]}}